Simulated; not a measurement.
{"formula": "Ag2Bi2SeS3", "space_group": "Imm2", "property": "band gap", "method": {"name": "HSE06, without phonons or spin–orbit coupling, but for the values that name the coupling", "program": "dft", "known_error": "In our tests on 56 compounds of Tl, Pb or Bi, HSE06 without spin–orbit coupling missed the measured gap by 0.5 eV on average, and was usually too wide."}, "notes": ["HSE06's band edges were sought on its k-mesh, at points where the ground state's bands lie at or near their edges, and where its own levels pointed to a narrower gap. So a place that symmetry doesn't fix is usually taken from those bands, and is only rough.", "The change that spin–orbit coupling makes to the gap is from HSE06 made self-consistent with it.", "In our tests on 16 gaps under 4 eV, HSE06 with the coupling was 0.2 eV narrower than measured on average, and it can be 1 eV narrower in an ionic crystal.", "Coordinates of k are in the reciprocal axes of the conventional cell."], "caution": "Some of these results are doubtful; see the notes after them.", "values": {"band_gap_eV": 0.58, "gap_type": "indirect", "valence_top_at": "near k = (0.43, 0.5, 0.01)", "conduction_bottom_at": "near k = (0.41, 0.54, 0.01)", "least_direct_gap_eV": 0.65, "least_direct_gap_at": "near k = (0.41, 0.54, 0.01)", "band_gap_with_spin_orbit_eV": 0.0}, "structure": {"cell": {"a": 5.582, "b": 5.706, "c": 11.679}, "sites": [["Ag", "2a", 0, 0, 0], ["Ag", "2b", 0, 0.5, 0.2339], ["Bi", "2a", 0, 0, 0.4938], ["Bi", "2b", 0, 0.5, 0.7462], ["Se", "2a", 0, 0, 0.7532], ["S", "2a", 0, 0, 0.2587], ["S", "2b", 0, 0.5, 0.5105], ["S", "2b", 0, 0.5, 0.9956]], "relaxed_in": "r²SCAN", "starting_structure": "a calculated one from the Materials Project"}, "ground_state": {"method": "r²SCAN", "program": "dft", "energy_above_hull_meV_per_atom": 49, "band_gap_eV": 0.32, "band_gap_with_spin_orbit_eV": 0.0, "magnetic_order": "none"}, "notes_on_the_results": {"notes": ["At their nearest, the two edges' k-points lie 0.05 Å⁻¹ apart.", "With the coupling, any gap is under 0.05 eV.", "The remaining notes are on the crystal's structure and ground state.", "Spin–orbit coupling takes the ground state's density of states at the Fermi level from 0.00 to 0.03 per eV per atom."]}, "run_times": {"this_property": ["HSE06 single point with band energies (8 atoms, 75 k-points, bands at 7 k-points): 31 s on 16 vCPUs (AMD EPYC).", "HSE06 single point (8 atoms, 75 k-points): 23 s on 16 vCPUs (AMD EPYC).", "HSE06+SOC single point with band energies (8 atoms, 75 k-points, bands at 3 k-points): 2.8 min on 16 vCPUs (AMD EPYC).", "Together these used 59 vCPU-minutes."]}}